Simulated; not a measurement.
{"formula": "BaNi2InSn", "space_group": "P4/nmm", "property": "Bader charges", "method": {"name": "r²SCAN, with Bader's analysis of the density", "program": "our DFT code", "known_error": "In our tests on over 100 crystals, our DFT code's and VASP's mean charges of an element differed by 0.01 e in the median, and by about 0.3 e at most, in perchlorates, where our DFT code's match a calculation with all the electrons."}, "notes": ["Sites are numbered by element in the order of the structure's list, and are given only where an element's atoms differ by 0.05 e or more.", "A Bader charge is not an oxidation state: in a salt it's usually smaller, and in an alloy it also counts how the atoms share the space.", "Our own script averages the atoms' charges, and gives any maximum of the density on a bond between two like atoms of a non-metal or metalloid to those atoms.", "Electrons between the atoms, as in an electride, count as an atom's unless the density has a maximum there.", "The values leave out spin–orbit coupling."], "structure": {"origin_choice": 2, "cell": {"a": 4.579, "c": 10.621}, "sites": [["Ba", "2c", 0.25, 0.25, 0.2418], ["Ni", "2a", 0.75, 0.25, 0], ["Ni", "2c", 0.25, 0.25, 0.6332], ["In", "2b", 0.75, 0.25, 0.5], ["Sn", "2c", 0.25, 0.25, 0.8876]], "relaxed_in": "r²SCAN", "starting_structure": "a calculated one from the Open Quantum Materials Database"}, "values": {"mean_charges_e": {"Ba": 1.22, "Ni": -0.51, "In": 0.0, "Sn": -0.19}, "charges_of_unlike_sites_e": {"Ni1": -0.42, "Ni2": -0.61}, "mean_basin_volumes_Å3": {"Ba": 25.5, "Ni": 18.5, "In": 23.6, "Sn": 25.2}}, "ground_state": {"method": "r²SCAN", "program": "our DFT code", "energy_above_hull_meV_per_atom": 134, "magnetic_order": "none"}, "run_times": {"this_property": ["Our DFT code, r²SCAN single point with Bader charges (10 atoms, 384 k-points): 41 s on 4 vCPUs (AMD EPYC)."]}}